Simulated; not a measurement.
{"film": "amorphous In–Ga oxide (In:Ga = 1:2)", "defect": "an oxygen vacancy", "method": "Plane-wave PAW DFT in VASP 6.6.1, with the potentials In_d, Ga_d_GW, Zn, O and H, at 450 eV, in a periodic amorphous cell of about 72 metal atoms, made self-consistent at the one k-point (¼, ¼, ¼). Each run begins with a rough one in PBEsol, which in a charged cell gives a BRMIX warning, as it starts from neutral atoms. Every run is a single point at a structure that r²SCAN relaxed in our DFT code, in a cell that a learned potential had quenched. A defect's structure is a minimum from a search about one site. It needn't be the lowest there, nor its charge the stable one. The cell has one defect for about 100 O, and a uniform background cancels any charge. Its O are matched to the perfect film's by the least movement, which also names any vacant site, and a distance from the defect is from the nearest of that site and its H. r²SCAN and LAK are meta-GGAs, and HSE06 is a screened hybrid. A shift is a core electron's binding energy, as XPS sees it, less its element's mean in the perfect cell. An initial-state shift has no hole, and is that of the depth of r²SCAN's 1s level, for the metals too. A shift with the hole comes from the cost in total energy of taking an electron from one atom's O 1s, In 3d, Ga 2p or Zn 2p shell and out of the cell, while the valence electrons relax, without spin, and the atoms and the other core electrons are held. That cost less the 1s level's depth is set against its mean over eight O, or two atoms of that metal, drawn at random from the perfect cell, and the difference is added to the initial-state shift. A defect's cell is aligned with the perfect one on the levels of the half of the atoms that lie furthest from the defect. The atoms described are any hydroxyl's O, the nearest metal to any H on metal and, where electrons are trapped, the nearby metal or pair of metals whose spheres gain most s electrons in r²SCAN. Beside an H, those must also match the metals that hold the electrons in our DFT code. If that leaves no O or no metal, the most changed one is added, which is that within 4 Å whose 1s level the defect moves most, up or down. In, Ga and Zn count as bonded to O within 2.65, 2.35 and 2.5 Å, and to H within 2.45, 2.2 and 2.25, and H to O within 1.3.", "film's_making": "The film is modelled by 8 cubic, periodic and stoichiometric cells of 180 atoms, with no surface and no hydrogen of their own. A learned potential cooled each from a melt, at 10 K/ps from 1,900 to 700 K, at no pressure. r²SCAN relaxed the cells to zero pressure, though a cube keeps a shear stress of about 1 GPa, and aged them: it put a vacancy (neutral, and +2) or a proton at each O, or a hydride beside each metal atom, relaxed, undid that and relaxed again, and kept any form that was over 0.04 eV lower with no O–O or metal–metal bond. A wider search can still find lower ones. A sputtered or ALD film isn't made so, and its structure may differ.", "known_errors": "An initial-state shift can have the wrong sign beside a defect: in our first 450 or so defects, r²SCAN's hole added 0.4 to 1.0 eV at a hydroxyl, and took 0.3 to 1.0 eV from a metal with trapped electrons, 0.2 ± 0.1 from a hydride's metal and 0.1 ± 0.2 from an O beside a vacancy. Beside a charged defect that was alone, with no free carriers, the shifts would be roughly 0.2 eV higher for each positive charge and lower for each negative one, which can be 100% of them, and that isn't added. The few drawn atoms leave the zero of the shifts with a hole unsure by about 0.04 eV, or 8% of a shift of 0.5 eV. In five defects' cells, a cutoff of 600 eV or four k-points moved r²SCAN's shifts by at most 0.01 eV, or 2% of their mean size. Between gases, such shifts were within about 5% of those of PySCF with all electrons, though each metal had only two or three gases. No larger cell was tried, and no second code has repeated a film.", "lab_check": "Against hydroxyls' measured O 1s shifts in eight crystalline hydroxides and oxyhydroxides, r²SCAN's were 14% (0.16 eV) off on average, mostly too small, which passes our bar of 25%. LAK's and HSE06's were 12% off. In amorphous InGaZnO₄, ZnGa₂O₄ and ZnAl₂O₄, seven separations of O 1s from a metal's line, less the same in that metal's own oxide, were 92% (0.23 eV) off in r²SCAN, which misses that bar, though the sources themselves scatter by 0.1 to 0.3 eV. The shifts of metal–metal bonds in GaSe and InSe had the right sign and were 33% too small, but are too few for a test. No shift at a vacancy or a hydride was checked.", "series": "XPS shifts: oxygen vacancies in amorphous In–Ga oxide (In:Ga = 1:2)", "cell": {"name": "cell 4, site 100", "atoms_with_no_defect": "In24 Ga48 O108", "side_Å": 13.1, "film's_density_g/cm³": 5.82}, "charge": "0", "metals_about_the_vacant_site_in_the_perfect_film": "In2Ga", "atoms_within_4_Å_of_the_defect_or_described_below,_by_their_numbers_in_this_cell,_xyz_in_Å": "the vacant site: 0.00 0.00 0.00; In 13: 0.53 -1.59 0.59; Ga 38: 0.88 0.06 -1.57; In 4: -1.72 1.39 1.23; O 145: -0.14 1.72 2.36; O 137: -2.89 -0.26 0.75; O 102: 2.71 0.71 -1.45; O 90: 0.28 1.19 -2.96; O 140: -0.53 -2.12 2.37; O 84: 1.08 -1.17 -2.93; O 158: 0.46 -3.29 -0.74; O 149: -2.09 -1.77 -2.04; O 153: 1.93 2.91 0.58; O 98: 2.42 -2.30 1.26; Ga 67: 1.53 2.32 2.27; Ga 28: -3.23 -1.52 -0.56; O 177: -2.20 -3.03 0.11; O 164: -2.51 2.81 -0.04; Ga 39: 3.28 2.12 -0.36", "atoms": [{"line": "O 1s of atom 145", "is": "the most changed O within 4 Å", "neighbours_(and_how_many_O_each_metal_has)": "Ga at 1.78 Å (4 O), In at 1.97 Å (4 O)", "from_the_defect_Å": 2.92, "in_the_perfect_film": "Ga at 1.77 Å (4 O), In at 2.01 Å (5 O)", "moved_from_there_Å": 0.36, "initial-state_shift_in_r²SCAN_eV": -0.47, "of_which_the_change_from_the_perfect_film_eV": 0.49, "shift_with_the_hole_eV": {"r²SCAN": -0.54, "LAK": -0.52, "HSE06": -0.55}}, {"line": "In 3d of atom 13", "is": "a metal with a share of the trapped electrons", "neighbours": "O at 2.12, 2.14 and 2.16 Å; nearest metal Ga at 2.74 Å", "from_the_defect_Å": 1.78, "in_the_perfect_film": "O at 2.07, 2.09, 2.10, 2.15 and 2.39 Å; nearest metal Ga at 3.22 Å", "moved_from_there_Å": 0.49, "s_electrons_gained_in_r²SCAN": 0.14, "initial-state_shift_in_r²SCAN_eV": 0.51, "of_which_the_change_from_the_perfect_film_eV": 0.38, "shift_with_the_hole_eV": {"r²SCAN": 0.03, "LAK": 0.04, "HSE06": 0.02}}, {"line": "Ga 2p of atom 38", "is": "a metal with a share of the trapped electrons", "neighbours": "O at 1.84, 1.89 and 1.94 Å; nearest metal In at 2.74 Å", "from_the_defect_Å": 1.8, "in_the_perfect_film": "O at 1.83, 1.83, 1.86 and 1.92 Å; nearest metal Ga at 2.88 Å", "moved_from_there_Å": 0.21, "s_electrons_gained_in_r²SCAN": 0.07, "initial-state_shift_in_r²SCAN_eV": 0.08, "of_which_the_change_from_the_perfect_film_eV": 0.35, "shift_with_the_hole_eV": {"r²SCAN": -0.49, "LAK": -0.51, "HSE06": -0.48}}], "other_atoms_within_4_Å": {"columns": "the atom (and its neighbours), its distance from the defect in Å, its initial-state shift in r²SCAN, and the change in that from the perfect film, in eV", "rows": ["In 4 (4 O, was 5 O) 2.53 0.24 0.45", "O 137 (InGa2) 3.00 -0.05 0.26", "O 102 (Ga3) 3.15 0.04 0.01", "O 90 (InGa2) 3.20 -0.61 0.06", "O 140 (In2Ga) 3.23 0.21 0.14", "O 84 (InGa2) 3.33 -0.85 0.01", "O 158 (In3Ga) 3.40 0.15 0.02", "O 149 (InGa2) 3.42 -0.63 0.01", "O 153 (InGa2) 3.54 0.29 0.07", "O 98 (In2Ga) 3.56 -0.14 -0.01", "Ga 67 (4 O) 3.59 0.15 0.21", "Ga 28 (5 O) 3.61 -0.59 0.00", "O 177 (InGa2, was In2Ga2) 3.74 -0.70 -0.28", "O 164 (In2Ga) 3.77 -0.04 0.20", "Ga 39 (5 O) 3.92 0.11 0.01"]}, "initial-state_shifts_in_r²SCAN_of_the_cell's_107_O": {"mean_change_from_the_perfect_film_of_the_12_within_4_Å_eV": 0.08, "greatest_eV": {"here": 1.02, "at_the_same_sites_in_the_perfect_film": 0.87}, "number_over_+0.8_eV": {"here": 3, "at_the_same_sites_in_the_perfect_film": 2}}, "mean_seconds_for_one_hole_on_16_vCPUs,_with_the_last_two_starting_from_r²SCAN's_orbitals": {"the start in PBEsol": 287, "r²SCAN": 424, "LAK": 551, "HSE06": 2969}, "run_times": ["r²SCAN ground state, with core levels and field gradients, in VASP, 2 runs (179 to 180 atoms): 703 to 738 s each on 16 vCPUs (AMD EPYC, Intel Xeon).", "single points with a core hole in r²SCAN, then LAK, then HSE06, in VASP, 3 runs (179 atoms): 3,496 to 4,605 s each on 16 vCPUs (AMD EPYC).", "LAK ground state, with core levels and field gradients, in VASP (179 atoms): 827 s on 16 vCPUs (Intel Xeon).", "HSE06 ground state, with core levels and field gradients, in VASP (179 atoms): 4,771 s on 16 vCPUs (Intel Xeon)."]}